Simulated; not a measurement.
{"formula": "C17H16O2", "space_group": "P-1", "property": "relaxed structure and formation energy", "method": {"name": "r²SCAN+rVV10", "program": "dft", "known_error": "On molecular and organic crystals with hydrogen in our tests, none with a Hubbard U, it put 14 formation energies 0.1 eV per atom below their measured enthalpies, and made volumes 5% too small, on average. Its competing phases and elements may have used any of our builds. Put on one zero, their energies agreed within 0.13 meV per atom in nine of ten, but about one magnetic run in fifty ended in another state."}, "notes": ["The hull is built from a list of measured and predicted phases of these elements, in the same method. Most of those were relaxed by a learned potential and then loosely by DFT, which in a few left the potential's cell as it was.", "The formation energy leaves out zero-point energy, which matters with so much hydrogen.", "The cohesive energy is relative to free atoms, and not to free molecules.", "An organic compound can lie far above the hull and still keep, since its bonds change only over high barriers.", "The groups are judged by their atoms' distances, and leave out bonds to metals.", "A label such as C1 counts that element's sites, in the structure's order.", "The formation energy is relative to graphite, H₂ molecules and O₂ molecules.", "Our list of phases has no other structure of this formula, so none was compared.", "In a crystal of molecules, the gap in r²SCAN+rVV10 was typically 35 to 45% narrower than by G₀W₀ in our tests."], "structure": {"cell": {"a": 5.805, "b": 9.401, "c": 12.456, "alpha": 112.28, "beta": 92.03, "gamma": 98.44}, "sites": [["C", "2i", 0.0088, -0.0067, 0.2195], ["C", "2i", 0.0108, 0.2857, 0.1672], ["C", "2i", 0.0292, 0.8729, 0.2563], ["C", "2i", 0.1518, 0.1622, 0.1117], ["C", "2i", 0.179, 0.0399, 0.1574], ["C", "2i", 0.2203, 0.7966, 0.2315], ["C", "2i", 0.2182, 0.5812, 0.4344], ["C", "2i", 0.2176, 0.7317, 0.5147], ["C", "2i", 0.2742, 0.3332, 0.1786], ["C", "2i", 0.3714, 0.9631, 0.1337], ["C", "2i", 0.3916, 0.8423, 0.17], ["C", "2i", 0.372, 0.411, 0.1027], ["C", "2i", 0.384, 0.1935, 0.5151], ["C", "2i", 0.3844, 0.3443, 0.5956], ["C", "2i", 0.4159, 0.3762, 0.2941], ["C", "2i", 0.417, 0.5409, 0.3785], ["C", "2i", 0.4172, 0.845, 0.5407], ["H", "2i", 0.0605, 0.7116, 0.753], ["H", "2i", 0.0935, 0.6765, 0.8872], ["H", "2i", 0.1067, 0.1627, 0.6969], ["H", "2i", 0.0624, 0.4932, 0.4156], ["H", "2i", 0.0609, 0.7603, 0.5573], ["H", "2i", 0.1438, 0.9505, 0.7629], ["H", "2i", 0.1525, 0.125, 0.0179], ["H", "2i", 0.2368, 0.7032, 0.2606], ["H", "2i", 0.228, 0.1052, 0.4949], ["H", "2i", 0.2295, 0.3743, 0.6393], ["H", "2i", 0.3103, 0.4438, 0.962], ["H", "2i", 0.3448, 0.2952, 0.3334], ["H", "2i", 0.4201, 0.9623, 0.6041], ["H", "2i", 0.4046, 0.6412, 0.7218], ["H", "2i", 0.5072, -0.0006, 0.0871], ["H", "2i", 0.5424, 0.7844, 0.1513], ["O", "2i", 0.2298, 0.3922, 0.0122], ["O", "2i", 0.4262, 0.5147, 0.8765]], "relaxed_in": "r²SCAN+rVV10", "before_relaxation": {"source": "a measured one from the Crystallography Open Database", "space_group": "P-1", "cell": {"a": 5.998, "b": 9.544, "c": 12.729, "alpha": 111.33, "beta": 92.19, "gamma": 97.97}, "sites": [["C", "2i", 0.0043, 0.0067, 0.2176], ["C", "2i", 0.0162, 0.2998, 0.1673], ["C", "2i", 0.0247, 0.8881, 0.2534], ["C", "2i", 0.1461, 0.1752, 0.1138], ["C", "2i", 0.1673, 0.0524, 0.158], ["C", "2i", 0.2056, 0.8136, 0.2304], ["C", "2i", 0.2264, 0.58, 0.4304], ["C", "2i", 0.2314, 0.7252, 0.5089], ["C", "2i", 0.2705, 0.3393, 0.1771], ["C", "2i", 0.35, 0.9758, 0.136], ["C", "2i", 0.3681, 0.8572, 0.1715], ["C", "2i", 0.3697, 0.4133, 0.1021], ["C", "2i", 0.3914, 0.2083, 0.5236], ["C", "2i", 0.3968, 0.3533, 0.6032], ["C", "2i", 0.405, 0.3771, 0.2899], ["C", "2i", 0.4119, 0.538, 0.3729], ["C", "2i", 0.4231, 0.831, 0.5325], ["H", "2i", 0.054, 0.6987, 0.7649], ["H", "2i", 0.0701, 0.6664, 0.8823], ["H", "2i", 0.0865, 0.1411, 0.7062], ["H", "2i", 0.0951, 0.5088, 0.4158], ["H", "2i", 0.1039, 0.7512, 0.546], ["H", "2i", 0.1206, 0.944, 0.7662], ["H", "2i", 0.1393, 0.1413, 0.031], ["H", "2i", 0.218, 0.7339, 0.2546], ["H", "2i", 0.2603, 0.1367, 0.5079], ["H", "2i", 0.2696, 0.378, 0.6411], ["H", "2i", 0.319, 0.451, 0.964], ["H", "2i", 0.3406, 0.3071, 0.3243], ["H", "2i", 0.4275, 0.9287, 0.586], ["H", "2i", 0.4412, 0.6397, 0.7239], ["H", "2i", 0.4629, 0.0048, 0.0964], ["H", "2i", 0.4919, 0.8067, 0.1552], ["O", "2i", 0.241, 0.399, 0.014], ["O", "2i", 0.4337, 0.5177, 0.8766]]}}, "values": {"formation_energy_eV_per_atom": -0.132, "energy_above_hull_meV_per_atom": 162, "cohesive_energy_eV_per_atom": 5.11, "band_gap_eV": 4.09, "gap_is_direct": false, "least_direct_gap_eV": 4.15, "density_g_per_cm3": 1.35, "volume_Å3_per_atom": 8.84, "magnetic_order": "none", "covalent_groups_of_non_metals_per_formula_unit": {"C17H16O2": 1}, "dimensions_of_bonding": 0, "is_polar": false, "nearest_neighbours_Å": {"H–O": 1.01, "C–H": 1.08, "C–O": 1.24, "C–C": 1.39}, "neighbours": {"C1, C3, C6, C7, C8, C10, C11, C13, C14 and C17": "1 H at 1.08 to 1.09 Å and 2 C at 1.39 to 1.40 Å (C–C–C 119 to 121°)", "C2 and C15": "2 H at 1.08 to 1.09 Å (107 to 116° apart) and 2 C at 1.49 to 1.51 Å (C–C–C 62 to 114°)", "C4": "1 H at 1.09 Å and 3 C (2 at 1.49 and 1 at 1.55 Å)", "C5 and C16": "3 C at 1.39 to 1.50 Å", "C9": "4 C (1 at 1.48, 2 at 1.51 and 1 at 1.55 Å)", "C12": "2 O at 1.24 and 1.31 Å (124° apart) and 1 C at 1.48 Å", "H1, H2, H3, H4, H5, H6, H7, H8, H9, H10, H12, H13, H14, H15 and H16": "1 C at 1.08 to 1.09 Å", "H11": "1 O at 1.01 Å, facing 1 O at 1.58 Å (O–H···O 176°)", "O1": "1 H at 1.01 Å and 1 C at 1.31 Å", "O2": "1 C at 1.24 Å"}, "lowest_mixture_of_other_formulas": [{"formula": "CH4", "space_group": "I-43m", "share_of_atoms": 0.429, "formation_energy_eV_per_atom": -0.258, "structure_is_from": "the Materials Project"}, {"formula": "C", "share_of_atoms": 0.4}, {"formula": "H2O", "space_group": "R-3", "share_of_atoms": 0.171, "formation_energy_eV_per_atom": -1.067, "structure_is_from": "the Materials Project"}], "energy_above_that_mixture_meV_per_atom": 162}, "measured": ["Measured at an unlisted temperature: a = 5.998 Å, b = 9.544 Å, c = 12.729 Å, α = 111.33°, β = 92.19° and γ = 97.97° (Acta Crystallographica C, 2008; COD 2016369). The relaxed volume is 7.5% smaller. In the measured cell, the relaxed fractional coordinates put every atom but H within 0.21 Å of its measured place, and every H within 0.39 Å. A measured place of H is often rough, above all where it was found with X-rays, which hardly see H and put it too near the atom that it is bonded to."], "notes_on_the_results": {"notes": ["DFT reaches this structure both by itself and after a learned potential has taken the relaxation's first steps. No distortion of lower symmetry was looked for, except any that an order of spins or orbitals brings, so the crystal may be unstable against one.", "Its volume ends 7% smaller than in the measured structure from which it began. The calculation leaves out thermal and zero-point expansion.", "The strongest bonds, judged by their lengths, form separate C₁₇H₁₆O₂ groups, and the shortest contact between those is H–O at 1.58 Å. Between atoms other than H it is O–O at 2.59 Å.", "No moments survive from a start with parallel spins.", "The band gap is indirect, from the zone-boundary point k = (0, 0, 0.5) to the zone-boundary point k = (0.5, 0, −0.5). The least direct gap lies at the zone-boundary point k = (0.5, 0, 0). Here k is in the reciprocal axes of the conventional cell."]}, "run_times": {"relaxation_and_ground_state": ["The learned potential PET-MAD, first guess at the structure, which DFT may not use (70 atoms): 52 s on 4 vCPUs (Intel Xeon).", "r²SCAN+rVV10 single point, 2 runs (70 atoms, spin-polarised): 15 s (24 k-points) and 20 s (18 k-points) on 16 vCPUs.", "r²SCAN+rVV10 relaxation, 5 runs (70 atoms): from 18 s (12 k-points, 12 steps) to 68 s (18 k-points, 14 steps) on 16 vCPUs, summing to 2.8 min.", "r²SCAN+rVV10 single point with band energies, 3 runs (70 atoms, 24 k-points): from 36 s (bands at 30 k-points) to 46 s (bands at 67 k-points) on 16 vCPUs (Intel Xeon), summing to 2.1 min.", "Together these used 90 vCPU-minutes."]}}